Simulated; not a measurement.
{"formula": "Cs3InBr6", "space_group": "P4_2/m", "property": "refractive index and optical absorption", "method": {"name": "r²SCAN+rVV10 by independent particles, moved to HSE06's gap, without excitons, local fields, phonons or spin–orbit coupling", "program": "dft", "known_error": "In our tests on 54 crystals with direct gaps over 1.2 eV, it missed the refractive index measured below the gap by 3% on average, while Abbe numbers were about a quarter too high, and absorption near the edge was often only half the measured."}, "notes": ["The onsets share the error of HSE06's gap. In our tests on 31 oxides and halides of Zn, Cd, Ga, In, Ge, Sn or Sb, HSE06's gap was nearly always narrower than the measured one, by 0.55 eV on average.", "The remaining notes are on the crystal's structure and ground state.", "The gap of a halide in r²SCAN+rVV10 is typically 25 to 35% too narrow, by our tests."], "caution": "The crystal's structure or ground state is in some doubt; see the notes after the results.", "values": {"refractive_index_at_long_wavelengths": 1.81, "electronic_permittivity": 3.28, "refractive_index_at_589_nm": 1.85, "birefringence_at_long_wavelengths": 0.007, "birefringence_at_589_nm": 0.007, "abbe_number": 27, "onset_of_direct_absorption_at_1_per_μm_eV": 4.03, "onset_above_band_gap_eV": 0.2, "onset_of_direct_absorption_at_10_per_μm_eV": 4.48, "direct_absorption_at_589_nm_per_μm": 0, "efficiency_of_an_ideal_solar_cell_0.5_μm_thick_by_direct_absorption_percent": 0.0}, "structure": {"cell": {"a": 9.625, "c": 7.876}, "sites": [["Cs", "2a", 0, 0, 0], ["Cs", "4j", 0.4085, 0.2375, 0], ["In", "2c", 0, 0.5, 0], ["Br", "4j", 0.2649, 0.5832, 0], ["Br", "8k", 0.0654, 0.3113, 0.2424]], "relaxed_in": "r²SCAN+rVV10", "starting_structure": "a guess, made by putting other elements into another crystal's structure, and relaxing or resizing it with learned potentials"}, "ground_state": {"method": "r²SCAN+rVV10", "program": "dft", "energy_above_hull_meV_per_atom": 0, "magnetic_order": "none"}, "notes_on_the_results": {"notes": ["Every transition is moved up by 0.69 eV, which makes the least direct gap 3.91 eV, as in HSE06. The band gap in HSE06 is 3.83 eV, and without phonons nothing is absorbed between the two.", "The transition across r²SCAN+rVV10's least direct gap, at Γ, is forbidden or nearly so: its Kane energy 2|p|²/m is under 0.01 eV. The first transition at that point whose mean Kane energy is 1 eV or more lies 0.14 eV higher.", "The polarisations' onsets lie close together: their spread, from where one reaches 1 per μm to where all do, is 0.05 eV.", "Up to 11 eV, the mean ε₂, smoothed by 0.1 eV, has peaks of 1.4 at 4.6 eV, 4.6 at 6.6 eV and 4.6 at 8.6 eV.", "The remaining notes are on the crystal's structure and ground state.", "Learned potentials relaxed some other structures of this formula and put them higher, and DFT didn't calculate them, so one may still be lower."]}, "run_times": {"this_property": ["HSE06 single point with band energies (20 atoms, 8 k-points, bands at 2 k-points): 20 s on 32 vCPUs (Intel Xeon).", "r²SCAN+rVV10 single point with independent-particle optics (20 atoms, 24 k-points, 12-point k-mesh for the optics, 205 bands, k·p interpolation between the k-points): 92 s on 4 vCPUs (Intel Xeon).", "r²SCAN+rVV10 single point with independent-particle optics (20 atoms, 24 k-points, 1 k-point for the optics, 49 empty bands): 47 s on 4 vCPUs (Intel Xeon).", "Together these used 20 vCPU-minutes."]}}